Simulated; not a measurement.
{"formula": "C2H4NaO6P", "space_group": "P2/c", "property": "spin–orbit splittings at the band edges", "method": {"name": "r²SCAN with spin–orbit coupling", "program": "dft", "known_error": "In our tests on 11 semiconductors with no atom heavier than tellurium, r²SCAN's split-off energies were typically 5% under the measured ones (in Carrier and Wei, arXiv:cond-mat/0403409), while its gaps are usually too narrow, and its spin splittings have had only one test against measurement (Sakano et al., arXiv:1205.3005)."}, "notes": ["The bands, and so the gap, were made self-consistent with spin–orbit coupling, with no atom moved.", "The crystal has an inversion, which with time reversal keeps every level twofold, so no band's spins are split.", "Coordinates of k are in the reciprocal axes of the conventional cell.", "The remaining notes are on the crystal's structure and ground state.", "The gap in r²SCAN+rVV10 is typically 20 to 30% too narrow, by our tests."], "values": {"r²SCAN_gap_without_the_coupling_eV": 5.64, "r²SCAN_gap_with_the_coupling_eV": 5.64, "valence_top_at": "near k = (0.5, 0.25, 0)", "conduction_bottom_at": "zone-boundary point k = (0, 0.5, 0)", "valence_spin_splitting_meV": 0, "valence_spin_splitting_coefficient_α_eV_Å": 0, "conduction_spin_splitting_meV": 0, "conduction_spin_splitting_coefficient_α_eV_Å": 0}, "structure": {"cell": {"a": 9.744, "b": 5.246, "c": 14.441, "beta": 130.31}, "sites": [["Na", "2a", 0, 0, 0], ["Na", "2f", 0.5, 0.3064, 0.25], ["H", "4g", 0.1062, 0.4783, 0.4555], ["H", "4g", 0.2436, 0.0966, 0.747], ["H", "4g", 0.2545, 0.3071, 0.8478], ["H", "4g", 0.4366, 0.2036, 0.4293], ["C", "4g", 0.1464, 0.4753, 0.68], ["C", "4g", 0.2746, 0.2916, 0.7815], ["P", "4g", 0.3817, 0.1853, 0.5558], ["O", "4g", 0.0187, 0.3844, 0.8927], ["O", "4g", 0.1896, 0.3168, 0.1677], ["O", "4g", 0.222, 0.2675, 0.5427], ["O", "4g", 0.348, 0.2687, 0.4388], ["O", "4g", 0.4343, 0.0906, 0.0866], ["O", "4g", 0.4537, 0.3571, 0.8347]], "relaxed_in": "r²SCAN+rVV10", "starting_structure": "a measured one from the Crystallography Open Database"}, "ground_state": {"method": "r²SCAN+rVV10", "program": "dft", "energy_above_hull_meV_per_atom": 97, "magnetic_order": "none"}, "notes_on_the_results": {"notes": ["Without the coupling, neither edge is a threefold level that lies clear of the other bands, so no split-off energy is given."]}, "run_times": {"this_property": ["r²SCAN single point, 2 runs (56 atoms): 9 s (16 k-points) and 16 s (72 k-points) on 16 vCPUs (AMD EPYC).", "r²SCAN single point with band energies, 3 runs (56 atoms, 16 k-points): from 11 s (bands at 11 k-points) to 21 s (bands at 56 k-points) on 16 vCPUs (AMD EPYC), summing to 47 s.", "r²SCAN+SOC single point with band energies (56 atoms, 16 k-points, with a search for the band edges over many further k-points): 38 s on 16 vCPUs (AMD EPYC).", "Together these used 29 vCPU-minutes."]}}